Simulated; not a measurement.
{"formula": "Bi4As2S3", "space_group": "P-3m1", "property": "effective masses", "method": {"name": "HSE06 with spin–orbit coupling and without phonons, as the bare bands' conductivity masses, averaged over each edge's carriers at 300 K", "program": "dft"}, "notes": ["Coordinates of k are in the reciprocal axes of the conventional cell.", "The remaining notes are on the crystal's structure and ground state.", "Without spin–orbit coupling, the gap in r²SCAN+rVV10 of a compound of Pb, Bi or Po can be far wider than the real one, as it is in PbTe and Bi₂Te₃.", "With spin–orbit coupling a gap in r²SCAN+rVV10 is usually too narrow, so it needn't be nearer the real one than the gap without."], "caution": "Some of these results are doubtful; see the notes after them.", "values": {"electron_mass_mₑ": 0.22, "electron_mass_in_the_lightest_direction_mₑ": 0.15, "electron_mass_in_the_heaviest_direction_mₑ": 1.9, "electron_density_of_states_mass_mₑ": 0.26, "effective_density_of_conduction_states_at_300_K_per_cm3": 3.2e+18, "hole_mass_mₑ": 0.29, "hole_mass_in_the_lightest_direction_mₑ": 0.2, "hole_mass_in_the_heaviest_direction_mₑ": 10, "hole_density_of_states_mass_mₑ": 1.9, "effective_density_of_valence_states_at_300_K_per_cm3": 6.5e+19}, "structure": {"cell": {"a": 4.109, "c": 16.236}, "sites": [["Bi", "2c", 0, 0, 0.334], ["Bi", "2d", "1/3", "2/3", 0.1126], ["As", "2d", "1/3", "2/3", 0.7886], ["S", "1a", 0, 0, 0], ["S", "2d", "1/3", "2/3", 0.418]], "relaxed_in": "r²SCAN+rVV10", "starting_structure": "a calculated one from the Alexandria database"}, "ground_state": {"method": "r²SCAN+rVV10", "program": "dft", "energy_above_hull_meV_per_atom": 60, "magnetic_order": "none"}, "notes_on_the_results": {"notes": ["Electrons at 300 K, from the DFT code's levels in HSE06, with spin–orbit coupling. The sums are on a k-mesh of 10,816 points, which is filled where there are carriers. HSE06's levels were found at 18 distinct points, and give a gap of 0.10 eV. The electrons lie in one valley at Γ.", "Over all their valleys, the conductivity mass is 0.15 mₑ in the ab plane and 1.85 along c, with a harmonic mean of 0.22. The density-of-states mass is 0.26 mₑ, and so the complexity factor is 1.3, which is that mass over the conductivity mass's harmonic mean in all three directions, both unrounded, to the power 3/2. Among the calculated states within 0.1 eV of the edge, the next band lies at least 0.66 eV higher at the same wavevector.", "By our limits, HSE06 was made self-consistent on a thinned k-mesh here. In our tests such a mesh left light masses up to 7% off where the direct gap was under 0.8 eV.", "The least direct gap is only 0.31 eV. Light masses often go nearly as that gap, and then share HSE06's error in it. Their mean at 300 K can be well above the mass at the edge itself.", "Holes at 300 K, from the DFT code's levels in HSE06, with spin–orbit coupling. The sums are on a k-mesh of 41,472 points, which is filled where there are carriers. HSE06's levels were found at 1,244 distinct points, and give a gap of 0.09 eV. The holes lie in one valley that takes in k = (0.04, 0.04, 0) and the points equivalent to it. The valley that holds the edge is spread out in k, with states within 26 meV of the edge up to 0.20 Å⁻¹ from it. Another maximum is 0.15 eV further from the gap, in six valleys near k = (0, 0.35, 0.4).", "Over all their valleys, the conductivity mass is 0.20 mₑ in the ab plane and 10.5 along c, with a harmonic mean of 0.29. The density-of-states mass is 1.89 mₑ, and so the complexity factor is 16.7, which is that mass over the conductivity mass's harmonic mean in all three directions, both unrounded, to the power 3/2. Among the calculated states within 0.1 eV of the edge and the valleys within 0.2 eV, the next band lies at least 0.19 eV lower at the same wavevector.", "HSE06 can misplace one valley against another by 0.1 eV. The assured values, the least that are left with any one moved that far, though none beyond 0.2 eV is moved towards the edge, are 1.89 mₑ for the density-of-states mass and 16.7 for the complexity factor. With such a move either way, of the farther valleys too, or with none, the conductivity mass is estimated at 0.19 to 0.21 mₑ in whichever direction is then lightest, and 2.50 to 11.4 in the heaviest.", "The least direct gap is only 0.28 eV. Light masses often go nearly as that gap, and then share HSE06's error in it. Their mean at 300 K can be well above the mass at the edge itself.", "The remaining notes are on the crystal's structure and ground state.", "The crystal's relaxation moved far from the starting structure."], "on_the_method": {"known_error": "We have no test on so narrow a gap, and in our tests on 15 crystals without moments and with gaps over 1 eV, HSE06's electron masses were typically 10% from the measured ones, while holes' are less sure."}}, "run_times": {"this_property": ["HSE06 single point with band energies (9 atoms, 98 k-points, bands at 6 k-points): 2.4 min on 16 vCPUs (AMD EPYC).", "r²SCAN single point with band energies, 2 runs (9 atoms, 36 k-points, bands at 59 k-points): 6 to 7 s each on 4 vCPUs (AMD EPYC).", "r²SCAN+SOC single point with band energies, 5 runs (9 atoms, 36 k-points): from 23 s (bands at 24 k-points) to 50 s (bands at 59 k-points) on 16 vCPUs, summing to 3.2 min.", "r²SCAN+SOC single point with band energies, 10 runs (9 atoms, 36 k-points): from 15 s (bands at 2 k-points) to 31 s (bands at 10 k-points) on 4 vCPUs (AMD EPYC), summing to 3.4 min.", "HSE06+SOC single point with band energies, 99 runs (9 atoms, 36 k-points): from 2.4 min (bands at 1 k-point) to 25 min (bands at 13 k-points) on 16 vCPUs, summing to 19 h.", "Together these used 310 vCPU-hours."]}}